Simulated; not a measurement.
{"formula": "RbBiF6", "space_group": "R-3", "property": "band gap", "method": {"name": "HSE06, without phonons or spin–orbit coupling, but for the values that name the coupling", "program": "dft", "known_error": "In our tests on ten ionic halides to which it gave 4 to 6 eV, HSE06 was 1.1 to 2.6 eV narrower than the measured band gap."}, "notes": ["The change that spin–orbit coupling makes to the gap is from HSE06 made self-consistent with it.", "Coordinates of k are in the reciprocal axes of the conventional cell."], "values": {"band_gap_eV": 5.32, "gap_type": "indirect", "valence_top_at": "zone-boundary point k = (0.5, 0, 0.5)", "conduction_bottom_at": "Γ", "least_direct_gap_eV": 5.43, "least_direct_gap_at": "Γ", "band_gap_with_spin_orbit_eV": 5.35, "least_direct_gap_with_spin_orbit_eV": 5.47}, "structure": {"cell": {"a": 7.713, "c": 7.796}, "sites": [["Rb", "3a", 0, 0, 0], ["Bi", "3b", 0, 0, 0.5], ["F", "18f", 0.0551, 0.2301, 0.6543]], "relaxed_in": "r²SCAN", "starting_structure": "a calculated one from the Materials Project"}, "ground_state": {"method": "r²SCAN", "program": "dft", "energy_above_hull_meV_per_atom": 0, "band_gap_eV": 3.88, "band_gap_with_spin_orbit_eV": 3.91, "magnetic_order": "none"}, "run_times": {"this_property": ["HSE06 single point with band energies, 2 runs (8 atoms, 54 k-points): 7 s (bands at 3 k-points) and 9 s (bands at 1 k-point) on 16 vCPUs (AMD EPYC).", "HSE06+SOC single point with band energies (8 atoms, 54 k-points, bands at 1 k-point): 57 s on 16 vCPUs (AMD EPYC).", "Together these used 19 vCPU-minutes."]}}